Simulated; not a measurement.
{"formula": "K4PaPu3O12", "space_group": "Im-3m", "property": "magnetic ground state among collinear orders", "method": {"name": "r²SCAN+U (U = 1 eV on Pu)", "program": "dft", "known_error": "Our tests don't give its error for the magnetic order of a compound of Np or Pu, and it can choose the wrong order, or give one to a crystal that really has none."}, "notes": ["The moments are spins alone, and a site's is that within a sphere whose radius is about 0.4 of its atom's shortest bond.", "A label such as O2 counts that element's sites, in the structure's order.", "The values with spin–orbit coupling rest on a further run, with no atom moved and the spins started along c. All the others leave it out. A small change in an actinide's spin doesn't show that the coupling matters little.", "Few compounds of Pa have been made, so a missing competing phase is likelier than usual.", "The moments on plutonium are the spins alone, without the orbital moment, which opposes the spin and is usually as large or larger. The real moments on plutonium, and their order, may be quite different, or they may vanish.", "With spin–orbit coupling a gap in r²SCAN+U is usually too narrow, so it needn't be nearer the real one than the gap without."], "caution": "Some of these results are doubtful; see the notes after them.", "structure": {"cell": {"a": 8.573}, "sites": [["K", "8c", 0.25, 0.25, 0.25], ["Pa", "2a", 0, 0, 0], ["Pu", "6b", 0, 0.5, 0.5], ["O", "12d", 0.25, 0, 0.5], ["O", "12e", 0.2519, 0, 0]], "relaxed_in": "r²SCAN+U (U = 1 eV on Pu)", "starting_structure": "a calculated one from the Alexandria database"}, "values": {"magnetic_order": "antiferromagnetic", "kind_of_order_is_decided_in_this_method": true, "net_moment_μB_per_formula_unit": 0.0, "site_moments_μB": {"Pu": [2.78, -2.78], "O2": [0.03, -0.03]}, "with_spin_orbit": {"sizes_of_spin_moments_μB": {"Pu": 2.59}}, "without_it_on_the_same_k_points": {"sizes_of_spin_moments_μB": {"Pu": 2.78}}, "list_of_orders": [{"order": "the ground state's order (spins opposed in all of the Pu–Pu pairs at 4.29 Å)", "energy_meV_per_magnetic_atom": -33}, {"order": "spins opposed in 2/3 of the Pu–Pu pairs at 4.29 Å", "energy_meV_per_magnetic_atom": -21}, {"order": "spins opposed in 1/3 of the Pu–Pu pairs at 4.29 Å", "energy_meV_per_magnetic_atom": -9.8}, {"order": "parallel spins", "energy_meV_per_magnetic_atom": 0}]}, "ground_state": {"method": "r²SCAN+U", "program": "dft", "energy_above_hull_meV_per_atom": 21}, "notes_on_the_results": {"notes": ["By their coarse meshes of k-points, the list's energies can be several meV off.", "Spins are opposed in all of the Pu–Pu pairs at 4.29 Å and in none at 6.06 Å. The spins form alternating (111) layers, 2.5 Å apart. The pairs that O bridges at over 140° are Pu–O–Pu at 4.29 Å (180°), all opposed.", "This is the lowest state found from five collinear starts. The list's distances and energies, per Pu, are from rougher runs with fewer k-points, on the structure relaxed from parallel spins. With the full k-points, and relaxed only where that promised a gain, this state lies 34 meV per Pu below parallel spins. Relaxing this order promised next to no gain, so its structure is the one to which the parallel start relaxed. The list leaves out the state without moments, which lies at +1931.", "The electrons with a U may settle in several states, and this is the lowest that a search found in this cell. A run that starts from free atoms' orbitals, with high parallel spins, ends instead in another insulating state. That lies 47 meV per atom above the lowest state that a search of the orbitals finds, with both on a starting guess that a learned potential had relaxed and DFT hadn't.", "The ground state's band edges weren't searched for again with spin–orbit coupling, so its gap with that may be too wide."]}}